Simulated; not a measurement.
{"formula": "C9H7ClN2", "space_group": "P-1", "property": "relaxed structure and formation energy", "method": {"name": "r²SCAN+rVV10", "program": "dft", "known_error": "On molecular and organic crystals with hydrogen in our tests, none with a Hubbard U, it put 14 formation energies 0.1 eV per atom below their measured enthalpies, and made volumes 5% too small, on average. Its competing phases and elements may have used any of our builds. Put on one zero, their energies agreed within 0.13 meV per atom in nine of ten, but about one magnetic run in fifty ended in another state."}, "notes": ["The hull is built from a list of measured and predicted phases of these elements, in the same method. Most of those were relaxed by a learned potential and then loosely by DFT, which in a few left the potential's cell as it was.", "The formation energy leaves out zero-point energy, which matters with so much hydrogen.", "The cohesive energy is relative to free atoms, and not to free molecules.", "An organic compound can lie far above the hull and still keep, since its bonds change only over high barriers.", "The groups are judged by their atoms' distances, and leave out bonds to metals.", "A label such as C1 counts that element's sites, in the structure's order.", "The formation energy is relative to graphite, H₂ molecules, N₂ molecules and Cl₂ molecules.", "Our list of phases has no other structure of this formula, so none was compared.", "In a crystal of molecules, the gap in r²SCAN+rVV10 was typically 35 to 45% narrower than by G₀W₀ in our tests."], "values": {"formation_energy_eV_per_atom": -0.026, "energy_above_hull_meV_per_atom": 274, "cohesive_energy_eV_per_atom": 5.11, "band_gap_eV": 2.96, "gap_is_direct": true, "least_direct_gap_eV": 2.96, "density_g_per_cm3": 1.57, "volume_Å3_per_atom": 9.97, "magnetic_order": "none", "covalent_groups_of_non_metals_per_formula_unit": {"C9H7ClN2": 1}, "dimensions_of_bonding": 0, "is_polar": false, "nearest_neighbours_Å": {"C–H": 1.08, "C–N": 1.29, "C–Cl": 1.75}, "neighbours": {"C1": "1 N at 1.29 Å, 1 C at 1.43 Å (N–C–C 125°) and 1 Cl at 1.75 Å", "C2, C4 and C5": "1 N at 1.31 to 1.36 Å and 2 C at 1.41 to 1.49 Å", "C3, C6, C8 and C9": "1 H at 1.08 to 1.09 Å and 2 C at 1.37 to 1.41 Å (C–C–C 119 to 121°)", "C7": "3 H at 1.09 Å and 1 C at 1.49 Å", "H1, H2, H3, H4, H5, H6 and H7": "1 C at 1.08 to 1.09 Å", "N1 and N2": "2 C at 1.29 to 1.36 Å (117 to 119° apart)", "Cl": "1 C at 1.75 Å"}, "lowest_mixture_of_other_formulas": [{"formula": "C", "share_of_atoms": 0.474}, {"formula": "NH4Cl", "space_group": "P-43m", "share_of_atoms": 0.316, "formation_energy_eV_per_atom": -0.706, "structure_is_from": "the Materials Project"}, {"formula": "NH3", "space_group": "P2_13", "share_of_atoms": 0.21, "formation_energy_eV_per_atom": -0.365, "structure_is_from": "the Materials Project"}], "energy_above_that_mixture_meV_per_atom": 274}, "measured": ["Measured at 200 K: a = 6.888 Å, b = 7.402 Å, c = 9.412 Å, α = 70.65°, β = 72.44° and γ = 65.02° (Acta Crystallographica E, 2007; COD 2216200). The relaxed volume is 6.0% smaller. In the measured cell, the relaxed fractional coordinates put every atom but H within 0.11 Å of its measured place, and every H within 0.25 Å. A measured place of H is often rough, above all where it was found with X-rays, which hardly see H and put it too near the atom that it is bonded to.", "Measured: volume 10.61 Å³/atom (200 K, diffraction)."], "structure": {"cell": {"a": 6.799, "b": 7.176, "c": 9.3, "alpha": 69.71, "beta": 72.29, "gamma": 64.98}, "sites": [["C", "2i", 0.0316, 0.2299, 0.1022], ["C", "2i", 0.058, 0.2579, 0.8055], ["C", "2i", 0.0813, 0.2721, 0.6468], ["C", "2i", 0.1591, 0.7423, 0.9501], ["C", "2i", 0.2422, 0.2348, 0.8612], ["C", "2i", 0.2797, 0.2657, 0.5479], ["C", "2i", 0.3762, 0.7236, 0.844], ["C", "2i", 0.4447, 0.2267, 0.7585], ["C", "2i", 0.4616, 0.2428, 0.6038], ["H", "2i", 0.0607, 0.7091, 0.3943], ["H", "2i", 0.2964, 0.2784, 0.4256], ["H", "2i", 0.3581, 0.8527, 0.7377], ["H", "2i", 0.3836, 0.7629, 0.4768], ["H", "2i", 0.4452, 0.5746, 0.8085], ["H", "2i", 0.4175, 0.7922, 0.1953], ["H", "2i", 0.4911, 0.7264, 0.9025], ["N", "2i", 0.1398, 0.7309, 0.0977], ["N", "2i", 0.2221, 0.2201, 0.0145], ["Cl", "2i", 0.009, 0.2051, 0.2999]], "relaxed_in": "r²SCAN+rVV10", "before_relaxation": {"source": "a measured one from the Crystallography Open Database", "space_group": "P-1", "cell": {"a": 6.888, "b": 7.402, "c": 9.412, "alpha": 70.65, "beta": 72.44, "gamma": 65.02}, "sites": [["C", "2i", 0.0251, 0.2312, 0.1078], ["C", "2i", 0.0544, 0.2597, 0.8133], ["C", "2i", 0.0785, 0.2733, 0.6556], ["C", "2i", 0.1618, 0.7432, 0.9454], ["C", "2i", 0.234, 0.238, 0.8689], ["C", "2i", 0.2739, 0.2667, 0.5593], ["C", "2i", 0.3786, 0.7275, 0.8394], ["C", "2i", 0.4348, 0.2302, 0.7679], ["C", "2i", 0.4533, 0.2452, 0.6154], ["H", "2i", 0.0406, 0.713, 0.3832], ["H", "2i", 0.2893, 0.2767, 0.4535], ["H", "2i", 0.3585, 0.8447, 0.7504], ["H", "2i", 0.4123, 0.7588, 0.4531], ["H", "2i", 0.439, 0.5999, 0.8049], ["H", "2i", 0.444, 0.7852, 0.1949], ["H", "2i", 0.4792, 0.7278, 0.8939], ["N", "2i", 0.1431, 0.7311, 0.0913], ["N", "2i", 0.2143, 0.2229, 0.0222], ["Cl", "2i", 0.0018, 0.2074, 0.3021]]}}, "notes_on_the_results": {"notes": ["DFT reaches this structure both by itself and after a learned potential has taken the relaxation's first steps. No distortion of lower symmetry was looked for, except any that an order of spins or orbitals brings, so the crystal may be unstable against one.", "Its volume ends 6% smaller than in the measured structure from which it began. The calculation leaves out thermal and zero-point expansion.", "The strongest bonds, judged by their lengths, form separate C₉H₇N₂Cl groups, and the shortest contact between those is H–H at 2.38 Å. Between atoms other than H it is C–C at 3.31 Å.", "No moments survive from a start with parallel spins.", "The band gap is direct, at the zone-boundary point k = (0.5, 0.5, 0.5). The valence bands are as high at the zone-boundary point k = (0, 0, 0.5), to within 0.01 eV. Here k is in the reciprocal axes of the conventional cell."]}, "run_times": {"relaxation_and_ground_state": ["The learned potential PET-MAD, first guess at the structure, which DFT may not use (38 atoms): 30 s on 4 vCPUs (AMD EPYC).", "r²SCAN+rVV10 single point, 2 runs (38 atoms, 36 k-points, spin-polarised): 8 to 9 s each on 16 vCPUs (AMD EPYC).", "r²SCAN+rVV10 relaxation, 5 runs (38 atoms): from 7 s (36 k-points, 2 steps) to 21 s (36 k-points, 16 steps) on 16 vCPUs (AMD EPYC), summing to 77 s.", "r²SCAN+rVV10 single point with band energies, 2 runs (38 atoms, 36 k-points): 7 s (bands at 23 k-points) and 8 s (bands at 104 k-points) on 16 vCPUs (AMD EPYC).", "Together these used 31 vCPU-minutes."]}}